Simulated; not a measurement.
{"formula": "Tl3Y2BiSe6", "space_group": "C2/m", "property": "Bader charges", "method": {"name": "r²SCAN+rVV10, with Bader's analysis of the density", "program": "our DFT code", "known_error": "In our tests on over 100 crystals, our DFT code's and VASP's mean charges of an element differed by 0.01 e in the median, and by about 0.3 e at most, in perchlorates, where our DFT code's match a calculation with all the electrons."}, "notes": ["A Bader charge is not an oxidation state: in a salt it's usually smaller, and in an alloy it also counts how the atoms share the space.", "Our own script averages the atoms' charges, and gives any maximum of the density on a bond between two like atoms of a non-metal or metalloid to those atoms.", "The values leave out spin–orbit coupling.", "The remaining notes are on the crystal's structure and ground state.", "Without spin–orbit coupling, the gap in r²SCAN+rVV10 of a compound of Pb, Bi or Po can be far wider than the real one, as it is in PbTe and Bi₂Te₃.", "With spin–orbit coupling a gap in r²SCAN+rVV10 is usually too narrow, so it needn't be nearer the real one than the gap without."], "structure": {"cell": {"a": 7.239, "b": 12.542, "c": 8.015, "beta": 107.5}, "sites": [["Tl", "2a", 0, 0, 0], ["Tl", "4g", 0, 0.3343, 0], ["Y", "4h", 0, 0.1668, 0.5], ["Bi", "2d", 0, 0.5, 0.5], ["Se", "4i", 0.229, 0, 0.7091], ["Se", "8j", 0.2402, 0.3297, 0.7097]], "relaxed_in": "r²SCAN+rVV10", "starting_structure": "a calculated one from the Alexandria database"}, "values": {"mean_charges_e": {"Tl": 0.57, "Y": 1.95, "Bi": 1.17, "Se": -1.13}, "mean_basin_volumes_Å3": {"Tl": 30.5, "Y": 15.4, "Bi": 23.5, "Se": 33.5}}, "ground_state": {"method": "r²SCAN+rVV10", "program": "our DFT code", "energy_above_hull_meV_per_atom": 2, "magnetic_order": "none"}, "run_times": {"this_property": ["Our DFT code, r²SCAN+rVV10 single point with Bader charges (12 atoms, 5×5×5 k-mesh): 8 s on 16 vCPUs (AMD EPYC)."]}}